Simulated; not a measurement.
{"material": "W(110) on PbF₂(111) (fluorite structure)", "family": "metal films on oxides and halides", "design": {"metal": "W(110)", "substrate": "PbF2(111)"}, "interface": "W(110) on PbF₂(111) (fluorite structure)", "metal_structure": "bcc", "model": "A clean film on a clean face, at 0 K. It is strained to a common cell with at least six of its atoms to a layer, and never to a smaller one or a multiple of that, even where the two lattices match, so it usually meets the face at many different sites. The work of adhesion is the work to part them, or twice the metal's surface energy if that is less. The contact angle follows from it by the Young–Dupré equation.", "method": "r²SCAN+rVV10 with PAW at 450 eV, in the DFT code. The learned potential PET-MAD searched for the face's reconstruction and the film's placing, and DFT relaxed the lowest that it found, with the ceramic's lower half held and the film's outer layers rigid. There is no dipole correction. Each material's crystal and surface energy, and an insulator's band edges, were calculated once beforehand, and aren't among this design's timed runs.", "check_against_measurements": {"summary": "The work of adhesion was compared with published wetting, mostly read at second hand (Harding 1970, Ogino 1973, Li 1992, Gladkikh 2015, and others). Nearly all is of liquid drops, whose works were divided by 0.78, the median ratio of the liquids' measured tensions to the calculated surface energies. On 46 pairs, changes were 0.73 J/m² off, against 0.84 for predicting none, but changes of substrate alone were no better than predicting none, and Fe, Co and Ni on silica came out about 1 J/m² too low. So the least change is supported only for a change of metal. A single contact angle, fitted to all pairs, does better, at 0.60. Pairs that reacted in the laboratory were left out, though some are allowed here, such as Ti on MgO. The angle was not scored, and the height and the barrier are unchecked. Three pairs that were found later, on Y₂O₃ and BaTiO₃, were missed by 0.4 to 0.6 J/m², and leave those figures nearly as they are. Only 16 of the listed crystals were compared, so the rest are unchecked, as are films of Sb, Bi and compounds.", "properties": {"work of adhesion": {"bar": "missed, with an error in a change of 0.73 J/m² where at most 0.45 was allowed, and 73% of signs right where 80% were needed", "least_change_taken_as_resolved": "0.8 J/m²"}}, "failed": {"a work of adhesion's change between two substrates": "an error in a change of 0.68 J/m², against a bar of 0.45 and 0.60 for predicting no change"}}, "warnings": ["There is no spin–orbit coupling, which weakens the bonds of metallic bismuth, and lowers the conduction edge of a compound of lead or bismuth."], "work_of_adhesion_J_per_m2": 1.07, "work_to_part_J_per_m2": 1.07, "work_to_part_before_sides_relax_J_per_m2": 2.26, "work_to_part_by_PET_MAD_J_per_m2": 0.53, "given_back_as_sides_relax_J_per_m2": {"film": 0.14, "ceramic": 1.05}, "contact_angle_degrees": 137, "metal_surface_energy_J_per_m2": 3.91, "ceramic_surface_energy_mean_of_both_faces_J_per_m2": 0.38, "first_layer_above_highest_ceramic_atom_angstrom": 2.11, "first_layer_to_nearest_ceramic_atom": {"W–F": {"least_angstrom": 2.04, "mean_angstrom": 2.78, "film_atoms": 13, "film_atoms_near_the_least": 6, "near_means_within_angstrom": 0.35}, "W–Pb": {"least_angstrom": 2.86, "mean_angstrom": 3.52, "film_atoms": 13, "film_atoms_near_the_least": 3, "near_means_within_angstrom": 0.35}}, "in_the_top_angstrom_of_a_cell_of_the_bare_face": "1 F and 1 Pb", "area_angstrom2": 90.2, "film_principal_strains": [0.0248, -0.0424], "angle_as_laid_between_film_shortest_in_plane_bond_and_face_shortest_repeat_degrees": 12.2, "k_mesh": [3, 3, 1], "electron_barrier_with_HSE06_edges_eV": 2.44, "ceramic_HSE06_gap_on_its_mesh_eV": 5.75, "barrier_range_over_the_middle_atoms_eV": 0.98, "barrier_definition": "The bulk's HSE06 conduction edge, lined up on the electrostatic potential at the slab's middle atoms, less the slab's r²SCAN+rVV10 Fermi level. The range is the span of those atoms' line-ups. That span is between single sites of a thin, relaxed slab, and isn't the mean's error. In 173 test designs the innermost atoms alone moved the mean by at most about 0.25 eV.", "bulk_HSE06_and_r2SCAN_edges_seconds_on_16_CPUs": 18, "crystals": ["PbF₂ is indexed in Fm-3m, with a = 5.891 Å, as DFT relaxed it. It started from the Crystallography Open Database's entry 9014557, which PET-MAD relaxed first."], "structure_relaxed_by_PET_MAD": {"cell_angstrom": [[-4.165, 7.215, 0.0], [-8.331, -7.215, 0.0], [0.0, 0.0, 28.85]], "elements": ["F", "F", "F", "F", "F", "F", "Pb", "Pb", "Pb", "Pb", "Pb", "Pb", "F", "F", "F", "F", "F", "F", "F", "F", "F", "F", "F", "F", "Pb", "Pb", "Pb", "Pb", "Pb", "Pb", "F", "F", "F", "F", "F", "F", "F", "F", "F", "F", "F", "F", "Pb", "Pb", "Pb", "Pb", "Pb", "Pb", "F", "F", "F", "F", "F", "F", "W", "W", "W", "W", "W", "W", "W", "W", "W", "W", "W", "W", "W", "W", "W", "W", "W", "W", "W", "W", "W", "W", "W", "W", "W", "W", "W", "W", "W", "W", "W", "W", "W", "W", "W", "W", "W", "W", "W", "W", "W", "W", "W", "W", "W", "W", "W", "W", "W", "W", "W", "W"], "positions_angstrom": [[-4.167, 2.404, 5.5], [-10.415, -1.204, 5.5], [-2.084, -1.204, 5.5], [-8.332, -4.811, 5.5], [-6.25, -1.204, 5.5], [-8.332, 2.404, 5.5], [-6.252, 1.2, 6.155], [-4.17, 4.807, 6.155], [-4.17, -2.408, 6.155], [-2.087, 1.2, 6.155], [-8.335, -2.408, 6.155], [-10.418, 1.2, 6.155], [-8.332, -0.001, 7.05], [-6.249, 3.606, 7.05], [-6.249, -3.608, 7.05], [-4.167, -0.001, 7.05], [-2.084, 3.606, 7.05], [-4.166, 7.213, 7.05], [-6.25, 1.201, 8.611], [-4.167, 4.808, 8.611], [-4.167, -2.406, 8.611], [-2.085, 1.201, 8.611], [-8.333, -2.406, 8.611], [-10.416, 1.201, 8.611], [-8.331, 0.0, 9.525], [-6.248, 3.607, 9.525], [-6.248, -3.607, 9.525], [-4.165, 0.0, 9.525], [-2.083, 3.607, 9.525], [0.0, 0.0, 9.525], [-4.142, 2.397, 10.149], [-10.448, -1.193, 10.171], [-2.235, -1.222, 10.61], [-8.433, -4.849, 10.62], [-6.228, -1.222, 10.193], [-8.298, 2.419, 10.22], [-8.033, 0.446, 12.472], [-5.699, 3.727, 12.286], [-6.245, -3.996, 12.056], [-4.161, 0.214, 12.972], [-1.596, 3.669, 13.063], [-4.442, 7.11, 12.158], [-3.853, 2.516, 13.776], [-9.949, -1.067, 13.865], [-2.02, -1.282, 13.01], [-8.125, -5.023, 13.015], [-6.16, -0.919, 13.803], [-8.161, 2.706, 12.666], [-6.655, 2.275, 14.488], [-4.048, 5.477, 14.4], [-4.646, -2.768, 14.487], [-1.797, 0.844, 14.43], [-7.307, -3.226, 14.502], [-9.442, 1.803, 14.482], [-7.379, -3.217, 16.519], [-9.931, -3.751, 16.711], [-1.915, 0.68, 16.462], [-4.486, 0.115, 16.684], [-7.036, -0.443, 16.689], [-9.589, -1.029, 16.706], [-12.145, -1.578, 16.448], [-4.132, 2.856, 16.736], [-6.669, 2.306, 16.496], [-9.3, 1.703, 16.505], [-7.672, -6.032, 16.755], [-6.395, 5.13, 16.763], [-4.743, -2.631, 16.524], [-6.213, -4.318, 18.815], [-8.793, -4.891, 18.855], [-0.778, -0.454, 18.854], [-3.342, -0.998, 18.859], [-5.912, -1.586, 18.85], [-8.46, -2.123, 18.891], [-11.032, -2.667, 18.873], [-3.017, 1.757, 18.877], [-5.59, 1.21, 18.877], [-8.144, 0.682, 18.86], [-10.725, 0.105, 18.872], [-5.274, 3.997, 18.866], [-7.846, 3.408, 18.818], [-7.351, -3.23, 21.114], [-9.914, -3.785, 21.114], [-1.904, 0.655, 21.114], [-4.467, 0.1, 21.114], [-7.031, -0.455, 21.114], [-9.594, -1.01, 21.114], [-12.157, -1.565, 21.114], [-4.147, 2.875, 21.114], [-6.71, 2.32, 21.114], [-9.274, 1.765, 21.114], [-7.671, -6.005, 21.114], [-6.39, 5.095, 21.114], [-4.788, -2.675, 21.114], [-6.23, -4.34, 23.35], [-8.793, -4.895, 23.35], [-0.782, -0.455, 23.35], [-3.346, -1.01, 23.35], [-5.909, -1.565, 23.35], [-8.472, -2.12, 23.35], [-11.036, -2.675, 23.35], [-3.025, 1.765, 23.35], [-5.589, 1.21, 23.35], [-8.152, 0.655, 23.35], [-10.715, 0.1, 23.35], [-5.268, 3.985, 23.35], [-7.832, 3.43, 23.35]]}, "structure_relaxed_by_DFT": {"cell_angstrom": [[-4.165, 7.215, 0.0], [-8.331, -7.215, 0.0], [0.0, 0.0, 28.85]], "elements": ["F", "F", "F", "F", "F", "F", "Pb", "Pb", "Pb", "Pb", "Pb", "Pb", "F", "F", "F", "F", "F", "F", "F", "F", "F", "F", "F", "F", "Pb", "Pb", "Pb", "Pb", "Pb", "Pb", "F", "F", "F", "F", "F", "F", "F", "F", "F", "F", "F", "F", "Pb", "Pb", "Pb", "Pb", "Pb", "Pb", "F", "F", "F", "F", "F", "F", "W", "W", "W", "W", "W", "W", "W", "W", "W", "W", "W", "W", "W", "W", "W", "W", "W", "W", "W", "W", "W", "W", "W", "W", "W", "W", "W", "W", "W", "W", "W", "W", "W", "W", "W", "W", "W", "W", "W", "W", "W", "W", "W", "W", "W", "W", "W", "W", "W", "W", "W", "W"], "positions_angstrom": [[-4.167, 2.404, 5.5], [-10.415, -1.204, 5.5], [-2.084, -1.204, 5.5], [-8.332, -4.811, 5.5], [-6.25, -1.204, 5.5], [-8.332, 2.404, 5.5], [-6.252, 1.2, 6.155], [-4.17, 4.807, 6.155], [-4.17, -2.408, 6.155], [-2.087, 1.2, 6.155], [-8.335, -2.408, 6.155], [-10.418, 1.2, 6.155], [-8.332, -0.001, 7.05], [-6.249, 3.606, 7.05], [-6.249, -3.608, 7.05], [-4.167, -0.001, 7.05], [-2.084, 3.606, 7.05], [-4.166, 7.213, 7.05], [-6.25, 1.201, 8.611], [-4.167, 4.808, 8.611], [-4.167, -2.406, 8.611], [-2.085, 1.201, 8.611], [-8.333, -2.406, 8.611], [-10.416, 1.201, 8.611], [-8.331, 0.0, 9.525], [-6.248, 3.607, 9.525], [-6.248, -3.607, 9.525], [-4.165, 0.0, 9.525], [-2.083, 3.607, 9.525], [0.0, 0.0, 9.525], [-4.131, 2.388, 10.13], [-10.456, -1.197, 10.185], [-2.212, -1.228, 10.522], [-8.493, -4.865, 10.685], [-6.195, -1.252, 10.333], [-8.336, 2.42, 10.043], [-7.994, 0.56, 12.107], [-5.572, 3.761, 12.115], [-6.194, -4.186, 11.922], [-4.24, 0.137, 12.636], [-1.533, 3.523, 13.157], [-4.404, 7.062, 12.069], [-3.835, 2.455, 13.454], [-9.875, -1.259, 13.521], [-1.966, -1.335, 12.982], [-8.006, -5.179, 13.066], [-6.235, -0.823, 13.406], [-8.114, 2.809, 12.48], [-6.598, 2.03, 14.139], [-3.904, 5.381, 14.036], [-4.726, -2.655, 14.143], [-1.885, 0.914, 14.086], [-7.336, -3.089, 14.163], [-9.364, 1.791, 14.17], [-7.34, -3.194, 16.215], [-9.896, -3.749, 16.322], [-1.878, 0.674, 16.173], [-4.444, 0.115, 16.337], [-7.0, -0.443, 16.362], [-9.562, -0.992, 16.356], [-12.103, -1.564, 16.127], [-4.105, 2.868, 16.389], [-6.626, 2.317, 16.178], [-9.248, 1.757, 16.204], [-7.631, -6.02, 16.391], [-6.349, 5.107, 16.39], [-4.719, -2.639, 16.197], [-6.175, -4.314, 18.475], [-8.753, -4.878, 18.487], [-0.735, -0.449, 18.502], [-3.302, -0.993, 18.494], [-5.87, -1.57, 18.496], [-8.422, -2.115, 18.525], [-10.993, -2.656, 18.496], [-2.971, 1.764, 18.514], [-5.55, 1.221, 18.508], [-8.107, 0.687, 18.503], [-10.684, 0.116, 18.511], [-5.233, 4.004, 18.509], [-7.8, 3.426, 18.479], [-7.31, -3.218, 20.752], [-9.873, -3.773, 20.752], [-1.863, 0.667, 20.752], [-4.426, 0.112, 20.752], [-6.99, -0.443, 20.752], [-9.553, -0.998, 20.752], [-12.116, -1.553, 20.752], [-4.106, 2.887, 20.752], [-6.669, 2.332, 20.752], [-9.232, 1.777, 20.752], [-7.63, -5.993, 20.752], [-6.349, 5.107, 20.752], [-4.747, -2.663, 20.752], [-6.188, -4.328, 22.987], [-8.752, -4.883, 22.987], [-0.742, -0.443, 22.987], [-3.305, -0.998, 22.987], [-5.868, -1.553, 22.987], [-8.431, -2.108, 22.987], [-10.995, -2.663, 22.987], [-2.984, 1.777, 22.987], [-5.548, 1.222, 22.987], [-8.111, 0.667, 22.987], [-10.674, 0.112, 22.987], [-5.227, 3.997, 22.987], [-7.791, 3.442, 22.987]]}, "notes_on_the_results": {"warnings": ["The ceramic's top, from which the height is taken, is at its highest F, and 0.62 Å above the bare face's. Of the atoms in its outer 1 Å, 8 of 8 F have risen by 0.49 to 1.16 Å, 4 of 6 Pb have risen by 0.17 to 0.63 Å and 1 of 6 Pb has sunk by 0.41 Å. The rest have kept their heights within 0.1 Å.", "The ceramic itself would cleave for less than the work of adhesion, at 0.75 J/m²."]}, "run_times": ["search of a film's placings with PET-MAD (106 atoms): 110 s on 16 vCPUs (AMD EPYC).", "r²SCAN+rVV10 relaxation of a slab, 5 runs (52 to 106 atoms): 22 to 542 s each on 16 vCPUs (AMD EPYC).", "r²SCAN+rVV10 levels of a slab (106 atoms): 179 s on 16 vCPUs (AMD EPYC)."]}